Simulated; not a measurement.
{"reaction": "Si(iBu)4 → Si(iBu)3 + iBu", "what": "Loss of iBu from tetraisobutylsilane as a radical, in the gas", "ligands": {"iBu": "isobutyl"}, "about": "Each species is calculated as one uncharged molecule in vacuum, in its lowest form found, whatever its form in a real solid, liquid or vapour. Molecules are chosen to fill series, and some have never been made.", "series": ["Loss of iBu from M(iBu)4 as a radical, in the gas", "Loss of X from SiX4 as a radical, in the gas", "Loss of iBu from Si(iBu)Z3 as a radical, in the gas"], "method": {"program": "The DFT code, in Gaussian basis sets, with all electrons and scalar relativity (X2C).", "structures": "Shapes, conformers and spins were searched with the learned potential OrbMol-v2. The lowest few of each spin were then relaxed in PBE0-D3(BJ), which also gave the harmonic vibrations. That used x2c-TZVPPall on C and H, and the energies' basis on other atoms.", "energies": "Single points on those structures, each with a search for lower electronic states, in x2c-TZVPPall (quadruple zeta from K on) with added diffuse functions, and with no counterpoise correction. Open shells are unrestricted, and so is a singlet where that lowers it. Each species has the spin that is lowest in ωB97M-V, which is the main method. ωB97M(2) is a double hybrid.", "thermal_terms": "An ideal gas at 1 bar, of rigid rotors with PBE0-D3(BJ)'s unscaled harmonic vibrations. The entropy of modes under about 100 cm⁻¹ is damped by Grimme's formula. Only one conformer counts, so entropies and free energies of floppy molecules are rough. All the methods share these terms, and the spin–orbit shift.", "charges_and_bond_orders": "Intrinsic charges and spin populations come from the DFT code's own form of intrinsic atomic orbitals, and bond orders are Wiberg–Mayer indices in similar orbitals.", "spin_orbit_coupling": "Only degenerate radicals' first-order lowering is counted, from their PBE0 orbitals, or for a free atom from the DFT code's built-in PBE atom."}, "check_against_measurements": "On 36 measured main-group bond enthalpies (nearly all to H, halogens or alkyls, and none of them to Ga or In), ωB97M-V is off by a mean of 10 kJ/mol (3.1%), and passes the marks that were set beforehand. Its changes between like molecules are 18% off, and 40 of the 40 clear ones have the right sign. The other methods' mean errors are PBE0-D3(BJ) 4.7% on 39, r²SCAN-D4 5.4% on 39, ωB97M(2) 3.3%, CCSD(T) 3.3% on 38. Cases that the two ωB97M functionals were probably fitted to don't count for those.", "check_of_the_search": "Of 139 random reactions that were searched again, with 2.5 times the effort and other random starts, 0 of 263 species and 2 of 32 saddles came out over 4 kJ/mol lower. The largest fall in a barrier was 41 kJ/mol (13%). The reaction enthalpies moved by a mean of 0.1 kJ/mol (0.04%). That leaves out 1 whose repeat hadn't ended.", "products_less_reactants": {"enthalpy_at_298_K_kJ_per_mol": {"ωB97M-V": 379.5, "PBE0-D3(BJ)": 348.4, "r²SCAN-D4": 329.9, "ωB97M(2)": 374.4}, "agreement": "The 4 values agree on its sign. They span 50 kJ/mol, or 13% of ωB97M-V's.", "its_parts_kJ_per_mol": {"ωB97M-V electronic energy": 395.3, "spin–orbit shift": 0.0, "PBE0-D3(BJ) zero-point energy": -19.6, "heating to 298 K": 3.8}, "PBE0-D3(BJ)_entropy_at_298_K_J_per_mol_K": 232, "ωB97M-V_Gibbs_energy_at_1_bar_kJ_per_mol": {"298 K": 310, "500 K": 262, "700 K": 214}, "D3(BJ)_dispersion's_part_of_PBE0's_value_kJ_per_mol": 31.2}, "the_broken_bond_in_PBE0-D3(BJ)": {"ligand": "iBu", "distances_Å": {"Si–C": 1.893}, "bond_order": 0.88, "relaxed_force_constant_N_per_m": 263, "ligand's_intrinsic_charge_e": -0.28, "ligand's_Bader_charge_e": -0.7, "electronic_energy_to_part_the_unrelaxed_fragments_kJ_per_mol": 408, "their_relaxation_afterwards_kJ_per_mol": {"the rest": -5, "the ligand": -40}}, "ceilings_on_the_rate": {"method": "A rough ceiling, as no path was searched: the equilibrium constant, times the rate at which the two products would rejoin if every collision of hard spheres 5 Å across did so, and at most kT/h. A barrier to rejoining, a change of spin or the need to line up makes the real rate lower, perhaps by powers of ten. It's the forward rate alone, in the high-pressure limit, so a small molecule at a reactor's pressure can be far slower, and a surface far faster. The rates aren't checked against measurements, and an error of 10 kJ/mol changes one 8-fold at 300 °C. The methods share their entropies, whose error can be tenfold too, and isn't in the spread.", "200 °C": {"log10_of_the_rate_per_s": {"ωB97M-V": -19.9, "PBE0-D3(BJ)": -16.4, "r²SCAN-D4": -14.4, "ωB97M(2)": -19.3}, "spread_across_methods_in_powers_of_ten": 5.5, "in_ωB97M-V": {"set_by": "the products' parting", "ΔH_kJ_per_mol": 379, "log10_of_the_prefactor_of_exp(−ΔH/RT)_per_s": 22.0}}, "300 °C": {"log10_of_the_rate_per_s": {"ωB97M-V": -12.5, "PBE0-D3(BJ)": -9.7, "r²SCAN-D4": -8.0, "ωB97M(2)": -12.1}, "spread_across_methods_in_powers_of_ten": 4.5, "in_ωB97M-V": {"set_by": "the products' parting", "ΔH_kJ_per_mol": 379, "log10_of_the_prefactor_of_exp(−ΔH/RT)_per_s": 22.0}}, "400 °C": {"log10_of_the_rate_per_s": {"ωB97M-V": -7.4, "PBE0-D3(BJ)": -5.0, "r²SCAN-D4": -3.6, "ωB97M(2)": -7.0}, "spread_across_methods_in_powers_of_ten": 3.9, "in_ωB97M-V": {"set_by": "the products' parting", "ΔH_kJ_per_mol": 378, "log10_of_the_prefactor_of_exp(−ΔH/RT)_per_s": 21.9}}}, "species": [{"species": "Si(iBu)4", "name": "tetraisobutylsilane", "formula": "C16H36Si", "spin": "singlet", "starts_relaxed": {"by the learned potential": 60, "by DFT, until clearly higher": 2}, "in_PBE0-D3(BJ)": {"bonds_to_the_centre": [{"ligand": "iBu", "count": 4, "distances_Å": {"Si–C": 1.893}, "bond_order": 0.88, "relaxed_force_constant_N_per_m": 263, "ligand's_intrinsic_charge_e": -0.28}], "angles_degrees": {"C–Si–C": [105, 112]}, "centre's_charge_e": {"intrinsic": 1.09, "Bader": 2.8}, "dipole_moment_D": 0.0, "highest_filled_level_eV": -7.61, "orbital_gap_eV": 7.36, "zero_point_energy_kJ_per_mol": 1285.9, "entropy_at_298_K_J_per_mol_K": 653, "strongest_harmonic_infrared_bands_[cm⁻¹,km/mol]": [[767, 133], [3032, 182], [3060, 120], [3112, 348], [3121, 149]], "atoms_Å": "Si 0.000 0.000 0.000; C 1.705 2.018 2.174; C 0.434 1.304 2.610; C -0.236 2.061 3.748; C -0.539 1.093 1.449; H 2.389 2.149 3.015; H 2.236 1.468 1.395; H 1.473 3.011 1.779; H 0.720 0.318 2.993; H -0.547 3.056 3.416; H 0.441 2.189 4.596; H -1.126 1.537 4.102; H -0.831 2.070 1.042; H -1.468 0.660 1.838; C -2.971 -1.310 -2.794; C -1.567 -1.039 -2.272; C -0.681 -2.258 -2.478; C -1.605 -0.591 -0.811; H -3.607 -0.428 -2.694; H -2.958 -1.600 -3.848; H -3.439 -2.123 -2.230; H -1.147 -0.218 -2.866; H -1.056 -3.109 -1.903; H 0.348 -2.074 -2.163; H -0.658 -2.555 -3.529; H -2.012 -1.404 -0.196; H -2.327 0.229 -0.710; C 1.356 -3.815 1.399; C 0.358 -2.694 1.146; C -0.426 -2.387 2.413; C 1.059 -1.456 0.585; H 1.896 -4.077 0.486; H 2.096 -3.510 2.145; H 0.861 -4.716 1.769; H -0.354 -3.049 0.392; H -0.927 -3.281 2.791; H -1.188 -1.624 2.248; H 0.240 -2.025 3.201; H 1.770 -1.076 1.331; H 1.678 -1.755 -0.269; C 1.851 3.064 -2.353; C 0.775 2.429 -1.483; C -0.598 2.627 -2.109; C 1.085 0.954 -1.223; H 1.891 2.576 -3.331; H 1.656 4.127 -2.518; H 2.837 2.969 -1.894; H 0.780 2.949 -0.519; H -1.396 2.229 -1.479; H -0.803 3.687 -2.276; H -0.657 2.122 -3.077; H 1.074 0.410 -2.177; H 2.116 0.867 -0.860"}}, {"species": "Si(iBu)3", "name": "triisobutylsilicon", "formula": "C12H27Si", "spin": "doublet", "⟨S²⟩_in_ωB97M-V": 0.751, "starts_relaxed": {"by the learned potential": 48, "by DFT, until clearly higher": 2}, "in_PBE0-D3(BJ)": {"bonds_to_the_centre": [{"ligand": "iBu", "count": 3, "distances_Å": {"Si–C": 1.892}, "bond_order": 0.92, "relaxed_force_constant_N_per_m": 256, "ligand's_intrinsic_charge_e": -0.26}], "angles_degrees": {"C–Si–C": [110]}, "centre's_charge_e": {"intrinsic": 0.77, "Bader": 2.07}, "centre's_intrinsic_spin_population": 0.86, "dipole_moment_D": 0.72, "highest_filled_level_eV": -5.01, "orbital_gap_eV": 3.57, "zero_point_energy_kJ_per_mol": 960.1, "entropy_at_298_K_J_per_mol_K": 572, "strongest_harmonic_infrared_bands_[cm⁻¹,km/mol]": [[758, 81], [3000, 59], [3032, 160], [3103, 161], [3114, 247]], "atoms_Å": "Si 0.000 0.000 0.000; C -3.504 2.169 1.077; C -2.032 1.929 0.771; C -1.514 2.961 -0.220; C -1.804 0.505 0.263; H -3.672 3.175 1.470; H -3.879 1.453 1.812; H -4.106 2.060 0.170; H -1.473 2.050 1.707; H -1.663 3.977 0.151; H -0.449 2.826 -0.422; H -2.041 2.873 -1.175; H -2.233 -0.215 0.974; H -2.355 0.360 -0.675; C -0.524 -1.746 -2.790; C -0.841 -2.378 -1.443; C -0.779 -3.897 -1.533; C 0.093 -1.857 -0.349; H -0.600 -0.656 -2.752; H -1.202 -2.107 -3.567; H 0.497 -1.991 -3.097; H -1.868 -2.102 -1.174; H -1.036 -4.362 -0.579; H 0.230 -4.223 -1.801; H -1.466 -4.280 -2.292; H -0.126 -2.368 0.599; H 1.127 -2.122 -0.597; C 3.082 0.121 2.937; C 2.431 -0.142 1.587; C 3.272 0.441 0.461; C 1.002 0.402 1.554; H 4.094 -0.291 2.979; H 2.503 -0.321 3.751; H 3.153 1.197 3.125; H 2.385 -1.229 1.445; H 2.837 0.229 -0.519; H 4.288 0.040 0.475; H 3.341 1.529 0.558; H 0.434 0.004 2.407; H 1.023 1.489 1.693"}}, {"species": "iBu", "name": "isobutyl radical", "formula": "C4H9", "smiles": "[CH2]C(C)C", "spin": "doublet", "⟨S²⟩_in_ωB97M-V": 0.753}], "run_times": ["search over shapes, conformers and spins, with the learned potential OrbMol-v2, 3 runs (13 to 53 atoms): 25 to 532 s each on 4 vCPUs (AMD EPYC).", "PBE0-D3(BJ) relaxations and vibrations, in the DFT code (53 atoms): 386 s on 32 vCPUs (AMD EPYC).", "single points in four functionals, with PBE0's charges and bond orders, in the DFT code (53 atoms): 238 s on 32 vCPUs (AMD EPYC).", "PBE0-D3(BJ) relaxations and vibrations, in the DFT code (40 atoms): 352 s on 16 vCPUs (AMD EPYC).", "single points in four functionals, with PBE0's charges and bond orders, in the DFT code (40 atoms): 228 s on 16 vCPUs (AMD EPYC).", "PBE0-D3(BJ) relaxations and vibrations, in the DFT code (13 atoms): 43 s on 4 vCPUs (AMD EPYC).", "single points in four functionals, with PBE0's charges and bond orders, in the DFT code (13 atoms): 35 s on 4 vCPUs (AMD EPYC).", "PBE0-D3(BJ) single points of the two unrelaxed fragments, in the DFT code (40 atoms): 15 s on 16 vCPUs (AMD EPYC)."]}